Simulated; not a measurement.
{"material": "amorphous Ta₅₈Ga₄₂ oxide", "nominal_atomic_percent": {"Ga": 13.64, "O": 67.53, "Ta": 18.83}, "how_its_cells_were_made": "The learned potential PET-MAD-S 1.6 cooled 6 melts of about 98 atoms (starting temperature 4000 to 4300 K) at 88 to 95 K/ps, with its pressure corrected to DFT's, to 45% of their starting temperature, and then to 300 K in a few ps. VASP, in r²SCAN+rVV10 without spin, then relaxed each glass's atoms and volume at 0 K. Springs kept the hot anions from pairing. So fast a quench leaves more disorder than a real glass has, and the composition may really crystallise or unmix.", "cell": "Number 6 of 6. One cell's values scatter about the glass's.", "atoms_in_the_cell": {"Ga": 14, "O": 66, "Ta": 18}, "structure": {"method": "A learned potential's quench, last relaxed in r²SCAN+rVV10 by our DFT code.", "cubic_cell_side_angstrom": 10.986, "positions_angstrom": {"Ga": [[10.71, 0.1, 6.05], [6.7, 10.47, 10.49], [4.24, 8.95, 10.79], [8.25, 8.83, 1.94], [0.22, 6.39, 8.81], [10.7, 3.46, 1.71], [1.27, 6.55, 5.61], [2.76, 0.52, 2.84], [7.89, 3.87, 7.37], [5.58, 5.13, 9.53], [4.19, 1.41, 5.26], [7.9, 2.6, 10.21], [5.23, 9.49, 7.62], [10.78, 6.85, 1.09]], "O": [[5.06, 7.5, 0.54], [7.18, 0.71, 2.12], [5.69, 5.98, 4.87], [5.65, 7.65, 7.3], [3.99, 1.27, 7.12], [4.43, 1.37, 2.3], [10.12, 5.15, 1.06], [3.4, 2.25, 0.12], [8.18, 2.02, 4.44], [6.33, 10.61, 6.83], [5.76, 0.66, 4.52], [2.63, 1.14, 4.51], [0.02, 3.79, 3.5], [2.86, 8.4, 9.43], [8.56, 3.31, 0.83], [9.73, 7.15, 8.07], [8.57, 9.74, 8.62], [6.7, 6.14, 2.31], [4.22, 3.34, 5.6], [1.74, 3.61, 6.73], [0.94, 3.33, 0.44], [7.16, 5.3, 10.7], [6.7, 9.1, 2.9], [1.53, 6.78, 7.49], [4.23, 4.4, 2.79], [0.96, 7.28, 2.38], [6.7, 5.26, 7.92], [10.07, 3.44, 6.26], [8.82, 3.24, 8.78], [10.67, 1.15, 10.21], [7.99, 0.76, 10.09], [0.03, 9.57, 9.1], [2.18, 10.89, 10.22], [4.66, 4.77, 0.35], [8.54, 4.41, 3.13], [4.34, 6.41, 9.17], [2.05, 8.0, 4.84], [8.94, 7.17, 1.48], [10.88, 0.72, 4.37], [3.84, 6.97, 3.02], [10.82, 9.85, 0.63], [8.84, 10.82, 6.12], [3.77, 5.88, 6.46], [6.09, 2.51, 10.76], [10.54, 6.12, 5.13], [3.6, 8.99, 7.04], [8.01, 7.86, 6.05], [5.32, 10.31, 0.79], [1.38, 9.99, 3.07], [10.84, 9.26, 6.34], [1.42, 1.01, 1.64], [8.18, 9.57, 0.25], [3.9, 9.85, 3.13], [8.09, 4.98, 5.86], [4.62, 3.73, 8.67], [5.43, 9.64, 9.44], [0.53, 7.25, 10.44], [2.66, 8.85, 0.96], [7.0, 2.34, 6.89], [0.12, 4.6, 8.82], [9.43, 9.8, 2.93], [9.87, 1.7, 2.08], [1.96, 2.45, 8.88], [2.16, 5.27, 4.59], [0.05, 1.19, 7.43], [6.43, 3.3, 2.27]], "Ta": [[3.96, 4.98, 4.65], [3.38, 2.94, 7.6], [4.95, 6.13, 1.73], [9.78, 4.51, 4.7], [4.87, 2.92, 1.11], [9.68, 10.53, 10.13], [3.5, 7.23, 7.74], [7.29, 0.86, 5.86], [5.6, 10.58, 2.7], [7.99, 2.3, 2.6], [1.44, 9.2, 10.4], [8.14, 5.29, 1.31], [0.25, 3.06, 7.74], [6.75, 6.45, 6.32], [9.29, 8.72, 7.21], [2.36, 8.31, 3.05], [10.79, 0.03, 2.68], [1.62, 1.74, 10.75]]}}, "density": {"method": "The volume that VASP's r²SCAN+rVV10 gave after the learned potential's quench.", "known_error": "It was 4% from the measured density (root mean square) in 45 oxide glasses and dense films.", "g_per_cm3": 6.62}, "thermal_conductivity": {"method": "Calculated by the harmonic theory of Allen and Feldman, in r²SCAN+rVV10 without spin, by our plane-wave PAW DFT code. That relaxed the cell's atoms again at its volume, to 0.003 eV/Å, and found its force constants by perturbation theory, at 500 eV and Γ. They were interpolated to 4×4×4 wavevectors, with the long-ranged forces of the Born charges. A mode's diffusivity sums its couplings to the others by the heat flux, and we gave that sum's delta function a Gaussian's standard deviation of 1.1 meV, which is four spacings of the lower half of the modes. The modes have Bose–Einstein statistics, and the structure is frozen at every temperature. Anharmonicity, the long free paths of sound waves, any electrons' heat and a film's interfaces are left out.", "known_error": "It usually reads low, and it failed its check on films. For about 55 bulk oxide glasses at room temperature, it gave a median 0.8 of the measured value, and 0.65 to 1.1 for eight in ten. About a quarter of those were measured as diffusivities, which we multiplied by our own heat capacities. For 19 oxide and nitride films the median was 0.8 too, but that range was 0.5 to 1.6, and it predicted the changes between one laboratory's films no better than assuming none. In–Zn and In–Ga–Zn oxides read 0.45 to 0.75, and no oxide of Hf or Zr could be checked. Other temperatures are nearly unchecked, and the cold values can be much lower still, as Si₃N₄'s was at 100 K.", "cautions": ["Some of these results are doubtful; see the notes after them."], "at_300_k_w_per_m_k": 0.675, "along_x_y_and_z_at_300_k_w_per_m_k": [0.767, 0.636, 0.62], "by_temperature_w_per_m_k": {"100 K": 0.373, "150 K": 0.489, "200 K": 0.571, "250 K": 0.63, "300 K": 0.675, "400 K": 0.733, "500 K": 0.767, "600 K": 0.789}, "notes_on_the_results": {"cautions": ["In this cell, some interpolated modes away from Γ are imaginary, and are left out."]}}, "dielectric_response": {"method": "Perturbation theory in r²SCAN+rVV10 by our DFT code, on a shifted 2×2×2 mesh, with the ions' part from the harmonic modes at Γ. One soft mode can dominate that part in a cell.", "known_error": "These weren't themselves checked against measurements. In 356 oxide cells both constants were a median 2% above those of a method in VASP, whose static constant erred by about 25% against measured oxides. That one was 1.6 to 1.8 times too high for five of nine films with much La or Zr, and only 0.4 to 0.6 of the four highest measured constants, those of Nb₂O₅, SrTa₂O₆, LaLuO₃ and a bismuth borate.", "electronic_dielectric_constant": 3.86, "static_dielectric_constant": 17.1, "mean_born_charges_e": {"Ga": 3.22, "O": -2.25, "Ta": 5.76}}, "run_times": ["r²SCAN+rVV10 relaxation, perturbation theory with a field and Allen–Feldman sums in our DFT code (98 atoms): 602 s on 16 vCPUs (AMD EPYC)."]}